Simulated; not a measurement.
{"formula": "Ca3LaGa4", "space_group": "P4/mmm", "property": "optical response and colour of a metal", "method": {"name": "r²SCAN", "program": "dft", "known_error": "In our tests on 21 metals, its reflectance near 633 nm missed the measured one by 4 percentage points in the median, but by 19 to 28 in copper, TiN and AuAl₂, and in an earlier test by 38 in VN."}, "notes": ["The spectrum is that of independent particles, without local fields or spin–orbit coupling. The free electrons' damping isn't calculated, but taken as 0.1 eV. The transitions between bands are smeared by 0.1 eV, and their lifetimes, which would smooth peaks and dips, are left out.", "A reflectance is a flat surface's at normal incidence, and the colour is that of its mirror reflection in daylight. They and ε are means over polarisations. The film is free-standing and has that mean ε, and the sunlight is AM1.5G. The sphere is far smaller than the wavelength, and a value for a range is a mean over photon energy.", "r²SCAN misplaces the f levels of La, so the transitions from or to them are unreliable.", "The lowest plasmon is taken as the first energy at which ε₁ rises through zero with an ε₂ under 2, or under 5 if that zero is sharp. The strongest peak of energy loss can lie far higher. Over 8 eV ε₁ often grazes zero, so the plasmon can be many eV wide, and another zero could have counted. Its energy hasn't been tested against measurement."], "structure": {"cell": {"a": 5.194, "c": 7.423}, "sites": [["Ca", "1a", 0, 0, 0], ["Ca", "1b", 0, 0, 0.5], ["Ca", "1c", 0.5, 0.5, 0], ["La", "1d", 0.5, 0.5, 0.5], ["Ga", "4i", 0, 0.5, 0.2405]], "relaxed_in": "r²SCAN", "starting_structure": "a calculated one from the Alexandria database"}, "values": {"unscreened_plasma_energy_of_free_electrons_eV": 5.05, "least_unscreened_plasma_energy_over_polarisations_eV": 4.89, "polarisation_of_plasmon_and_onset": "none, as they are those of the mean ε", "lowest_plasmon_eV": 11.29, "interband_onset_eV": null, "reflectance_percent": {"450 nm": 63, "550 nm": 61, "633 nm": 61, "650 nm": 62}, "permittivity_at_633_nm": {"ε1": -7.1, "ε2": 20}, "interband_ε2": {"0.5 eV": 33, "0.75 eV": 27, "1 eV": 19, "1.25 eV": 19, "1.5 eV": 21, "2 eV": 19, "3 eV": 8.7, "5 eV": 4.2}, "plasmonic_quality_−ε1/ε2_at_633_nm": 0.36, "colour_CIELAB": {"L*": 82, "a*": 1, "b*": -1, "C*": 2}, "sunlight_absorbed_by_an_opaque_piece_percent": 36, "daylight_through_a_10_nm_film_percent": 24, "width_of_hyperbolic_range_eV": 0.0, "absorption_of_a_small_sphere_in_water_um2_per_um3": {"400 to 700 nm": 18, "700 to 1350 nm": 6.2}, "mean_interband_ε2_from_800_to_2500_nm": 23}, "ground_state": {"method": "r²SCAN", "program": "dft", "energy_above_hull_meV_per_atom": 79, "magnetic_order": "none"}, "notes_on_the_results": {"notes": ["The free electrons' plasma energy is 5.05 eV (5.1 across c and 4.9 along c). With the transitions between bands, the lowest plasmon lies at 11.29 eV, where the mean ε₁ rises through zero and ε₂, with the free electrons' part, is 0.38.", "Up to 8 eV, the mean ε₂ of the transitions between bands has a local peak of 6.0 at 4.6 eV. It is already over 1 at 0.3 eV, the lowest energy that is looked at, so no onset is given. A clear window, in which it stays under 1 just above the plasmon, is looked for only where the plasmon lies under 5 eV.", "Between 0.5 and 5 eV, a small sphere of it in water absorbs with its most prominent peak at 4.24 eV, where its cross-section for each volume is 93 μm² per μm³ and ε is −2.2 + 4.4i for the polarisation that absorbs most. The sphere's plasmon needs ε₁ near −3.5 and a small ε₂."]}, "run_times": {"this_property": ["r²SCAN single point with independent-particle optics (8 atoms, 294 k-points, 147-point k-mesh for the optics, 131 bands, k·p interpolation between the k-points): 77 s on 4 vCPUs (AMD EPYC)."]}}